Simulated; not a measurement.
{"reaction": "Si(nPr)4 → Si(nPr)3 + nPr", "what": "Loss of nPr from tetrapropylsilane as a radical, in the gas", "ligands": {"nPr": "propyl"}, "about": "Each species is calculated as one uncharged molecule in vacuum, in its lowest form found, whatever its form in a real solid, liquid or vapour. Molecules are chosen to fill series, and some have never been made.", "series": ["Loss of nPr from M(nPr)4 as a radical, in the gas", "Loss of X from SiX4 as a radical, in the gas", "Loss of nPr from Si(nPr)Z3 as a radical, in the gas"], "method": {"program": "The DFT code, in Gaussian basis sets, with all electrons and scalar relativity (X2C).", "structures": "Shapes, conformers and spins were searched with the learned potential OrbMol-v2. The lowest few of each spin were then relaxed in PBE0-D3(BJ), which also gave the harmonic vibrations. That used x2c-TZVPPall on C and H, and the energies' basis on other atoms.", "energies": "Single points on those structures, each with a search for lower electronic states, in x2c-TZVPPall (quadruple zeta from K on) with added diffuse functions, and with no counterpoise correction. Open shells are unrestricted, and so is a singlet where that lowers it. Each species has the spin that is lowest in ωB97M-V, which is the main method. ωB97M(2) is a double hybrid.", "CCSD(T)": "On restricted Hartree–Fock orbitals, in x2c-TZVPPall, plus MP2's change on going to x2c-QZVPPall with added diffuse functions. Hf to Hg instead have cc-pwCVTZ-PP and cc-pwCVQZ-PP, with core potentials. The valence is correlated, with any shells just under it, and the rest is frozen. It isn't extrapolated to a complete basis.", "thermal_terms": "An ideal gas at 1 bar, of rigid rotors with PBE0-D3(BJ)'s unscaled harmonic vibrations. The entropy of modes under about 100 cm⁻¹ is damped by Grimme's formula. Only one conformer counts, so entropies and free energies of floppy molecules are rough. All the methods share these terms, and the spin–orbit shift.", "charges_and_bond_orders": "Intrinsic charges and spin populations come from the DFT code's own form of intrinsic atomic orbitals, and bond orders are Wiberg–Mayer indices in similar orbitals.", "spin_orbit_coupling": "Only degenerate radicals' first-order lowering is counted, from their PBE0 orbitals, or for a free atom from the DFT code's built-in PBE atom."}, "check_against_measurements": "On 36 measured main-group bond enthalpies (nearly all to H, halogens or alkyls, and none of them to Ga or In), ωB97M-V is off by a mean of 10 kJ/mol (3.1%), and passes the marks that were set beforehand. Its changes between like molecules are 18% off, and 40 of the 40 clear ones have the right sign. The other methods' mean errors are PBE0-D3(BJ) 4.7% on 39, r²SCAN-D4 5.4% on 39, ωB97M(2) 3.3%, CCSD(T) 3.3% on 38. Cases that the two ωB97M functionals were probably fitted to don't count for those.", "check_of_the_search": "Of 139 random reactions that were searched again, with 2.5 times the effort and other random starts, 0 of 263 species and 2 of 32 saddles came out over 4 kJ/mol lower. The largest fall in a barrier was 41 kJ/mol (13%). The reaction enthalpies moved by a mean of 0.1 kJ/mol (0.04%). That leaves out 1 whose repeat hadn't ended.", "products_less_reactants": {"enthalpy_at_298_K_kJ_per_mol": {"ωB97M-V": 379.4, "PBE0-D3(BJ)": 352.9, "r²SCAN-D4": 335.9, "ωB97M(2)": 377.4, "CCSD(T)": 370.6}, "agreement": "The 5 values agree on its sign. They span 43 kJ/mol, or 11% of ωB97M-V's.", "its_parts_kJ_per_mol": {"ωB97M-V electronic energy": 393.8, "spin–orbit shift": 0.0, "PBE0-D3(BJ) zero-point energy": -17.4, "heating to 298 K": 3.0}, "PBE0-D3(BJ)_entropy_at_298_K_J_per_mol_K": 214, "ωB97M-V_Gibbs_energy_at_1_bar_kJ_per_mol": {"298 K": 316, "500 K": 270, "700 K": 225}, "D3(BJ)_dispersion's_part_of_PBE0's_value_kJ_per_mol": 16.9}, "the_broken_bond_in_PBE0-D3(BJ)": {"ligand": "nPr", "distances_Å": {"Si–C": 1.884}, "bond_order": 0.88, "relaxed_force_constant_N_per_m": 272, "ligand's_intrinsic_charge_e": -0.29, "ligand's_Bader_charge_e": -0.71, "electronic_energy_to_part_the_unrelaxed_fragments_kJ_per_mol": 406, "their_relaxation_afterwards_kJ_per_mol": {"the rest": -2, "the ligand": -38}}, "ceilings_on_the_rate": {"method": "A rough ceiling, as no path was searched: the equilibrium constant, times the rate at which the two products would rejoin if every collision of hard spheres 5 Å across did so, and at most kT/h. A barrier to rejoining, a change of spin or the need to line up makes the real rate lower, perhaps by powers of ten. It's the forward rate alone, in the high-pressure limit, so a small molecule at a reactor's pressure can be far slower, and a surface far faster. The rates aren't checked against measurements, and an error of 10 kJ/mol changes one 8-fold at 300 °C. The methods share their entropies, whose error can be tenfold too, and isn't in the spread.", "200 °C": {"log10_of_the_rate_per_s": {"ωB97M-V": -20.7, "PBE0-D3(BJ)": -17.8, "r²SCAN-D4": -15.9, "ωB97M(2)": -20.5, "CCSD(T)": -19.7}, "spread_across_methods_in_powers_of_ten": 4.8, "in_ωB97M-V": {"set_by": "the products' parting", "ΔH_kJ_per_mol": 379, "log10_of_the_prefactor_of_exp(−ΔH/RT)_per_s": 21.1}}, "300 °C": {"log10_of_the_rate_per_s": {"ωB97M-V": -13.4, "PBE0-D3(BJ)": -10.9, "r²SCAN-D4": -9.4, "ωB97M(2)": -13.2, "CCSD(T)": -12.6}, "spread_across_methods_in_powers_of_ten": 4.0, "in_ωB97M-V": {"set_by": "the products' parting", "ΔH_kJ_per_mol": 379, "log10_of_the_prefactor_of_exp(−ΔH/RT)_per_s": 21.1}}, "400 °C": {"log10_of_the_rate_per_s": {"ωB97M-V": -8.2, "PBE0-D3(BJ)": -6.1, "r²SCAN-D4": -4.8, "ωB97M(2)": -8.1, "CCSD(T)": -7.5}, "spread_across_methods_in_powers_of_ten": 3.4, "in_ωB97M-V": {"set_by": "the products' parting", "ΔH_kJ_per_mol": 378, "log10_of_the_prefactor_of_exp(−ΔH/RT)_per_s": 21.1}}}, "species": [{"species": "Si(nPr)4", "name": "tetrapropylsilane", "formula": "C12H28Si", "spin": "singlet", "starts_relaxed": {"by the learned potential": 48, "by DFT, until clearly higher": 2}, "in_PBE0-D3(BJ)": {"bonds_to_the_centre": [{"ligand": "nPr", "count": 4, "distances_Å": {"Si–C": 1.884}, "bond_order": 0.88, "relaxed_force_constant_N_per_m": 272, "ligand's_intrinsic_charge_e": -0.29}], "angles_degrees": {"C–Si–C": [109, 110]}, "centre's_charge_e": {"intrinsic": 1.14, "Bader": 2.82}, "dipole_moment_D": 0.0, "highest_filled_level_eV": -7.63, "orbital_gap_eV": 7.41, "zero_point_energy_kJ_per_mol": 989.4, "entropy_at_298_K_J_per_mol_K": 581, "strongest_harmonic_infrared_bands_[cm⁻¹,km/mol]": [[754, 78], [1097, 100], [3036, 277], [3074, 109], [3113, 322]], "atoms_Å": "Si 0.000 0.000 0.000; C 0.961 0.943 -4.041; C 0.139 0.573 -2.818; C 0.975 0.451 -1.547; H 1.731 0.192 -4.235; H 0.342 1.026 -4.937; H 1.468 1.900 -3.895; H -0.385 -0.370 -3.006; H -0.645 1.323 -2.670; H 1.761 -0.298 -1.695; H 1.501 1.396 -1.361; C -2.100 3.671 0.512; C -0.947 2.701 0.311; C -1.393 1.243 0.252; H -2.825 3.587 -0.301; H -2.628 3.460 1.445; H -1.757 4.707 0.549; H -0.415 2.959 -0.611; H -0.220 2.831 1.119; H -2.122 1.114 -0.557; H -1.927 0.984 1.174; C 3.157 -0.957 2.695; C 2.257 -1.014 1.472; C 1.146 0.032 1.494; H 2.581 -1.116 3.610; H 3.942 -1.715 2.658; H 3.639 0.020 2.779; H 2.864 -0.887 0.570; H 1.817 -2.014 1.394; H 1.586 1.033 1.575; H 0.539 -0.095 2.399; C -2.020 -3.657 0.834; C -1.451 -2.262 1.034; C -0.728 -1.726 -0.199; H -2.738 -3.671 0.010; H -1.228 -4.369 0.589; H -2.530 -4.019 1.729; H -2.260 -1.578 1.312; H -0.764 -2.271 1.886; H -1.415 -1.718 -1.053; H 0.081 -2.412 -0.478"}}, {"species": "Si(nPr)3", "name": "tripropylsilicon", "formula": "C9H21Si", "spin": "doublet", "⟨S²⟩_in_ωB97M-V": 0.751, "starts_relaxed": {"by the learned potential": 52, "by DFT, until clearly higher": 2}, "in_PBE0-D3(BJ)": {"bonds_to_the_centre": [{"ligand": "nPr", "count": 3, "distances_Å": {"Si–C": 1.889}, "bond_order": 0.91, "relaxed_force_constant_N_per_m": 260, "ligand's_intrinsic_charge_e": -0.27}], "angles_degrees": {"C–Si–C": [110, 111]}, "centre's_charge_e": {"intrinsic": 0.8, "Bader": 2.07}, "centre's_intrinsic_spin_population": 0.89, "dipole_moment_D": 0.75, "highest_filled_level_eV": -5.13, "orbital_gap_eV": 3.63, "zero_point_energy_kJ_per_mol": 740.4, "entropy_at_298_K_J_per_mol_K": 508, "strongest_harmonic_infrared_bands_[cm⁻¹,km/mol]": [[711, 45], [764, 38], [1084, 86], [3039, 157], [3113, 232]], "atoms_Å": "Si 0.000 0.000 0.000; C -3.214 1.583 2.314; C -2.480 0.894 1.175; C -0.970 0.841 1.385; H -4.292 1.612 2.141; H -3.041 1.065 3.260; H -2.867 2.613 2.436; H -2.868 -0.122 1.051; H -2.701 1.413 0.236; H -0.574 1.860 1.495; H -0.740 0.333 2.329; C -0.483 2.842 -3.126; C -0.121 2.251 -1.774; C -0.441 0.759 -1.673; H 0.061 2.339 -3.930; H -0.247 3.907 -3.178; H -1.550 2.725 -3.330; H 0.945 2.412 -1.581; H -0.652 2.795 -0.986; H -1.506 0.593 -1.864; H 0.090 0.210 -2.458; C 4.234 -0.216 -0.461; C 2.756 -0.371 -0.774; C 1.852 0.160 0.334; H 4.493 0.835 -0.308; H 4.861 -0.600 -1.268; H 4.498 -0.754 0.453; H 2.529 -1.427 -0.956; H 2.529 0.146 -1.712; H 2.066 1.223 0.510; H 2.080 -0.346 1.278"}}, {"species": "nPr", "name": "propyl radical", "formula": "C3H7", "smiles": "[CH2]CC", "spin": "doublet", "⟨S²⟩_in_ωB97M-V": 0.753}], "run_times": ["search over shapes, conformers and spins, with the learned potential OrbMol-v2, 3 runs (10 to 41 atoms): 22 to 289 s each on 4 vCPUs (AMD EPYC).", "PBE0-D3(BJ) relaxations and vibrations, in the DFT code, 2 runs (31 to 41 atoms): 139 to 234 s each on 16 vCPUs (AMD EPYC).", "single points in four functionals, with PBE0's charges and bond orders, in the DFT code, 2 runs (31 to 41 atoms): 107 to 216 s each on 16 vCPUs (AMD EPYC).", "PBE0-D3(BJ) relaxations and vibrations, in the DFT code (10 atoms): 15 s on 4 vCPUs (AMD EPYC).", "single points in four functionals, with PBE0's charges and bond orders, in the DFT code (10 atoms): 35 s on 4 vCPUs (AMD EPYC).", "CCSD(T) in a triple-zeta basis, and MP2 in a quadruple-zeta one, in the DFT code, 2 runs (31 to 41 atoms): 62 to 72 s each on one H200.", "CCSD(T) in a triple-zeta basis, and MP2 in a quadruple-zeta one, in the DFT code (10 atoms): 22 s on 8 vCPUs (AMD EPYC).", "PBE0-D3(BJ) single points of the two unrelaxed fragments, in the DFT code (31 atoms): 8 s on 16 vCPUs (AMD EPYC)."]}